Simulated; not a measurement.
{"formula": "Sc6NiZn5", "space_group": "Cmmm", "property": "optical response and colour of a metal", "method": {"name": "r²SCAN", "program": "dft", "known_error": "In our tests on 21 metals, its reflectance near 633 nm missed the measured one by 4 percentage points in the median, but by 19 to 28 in copper, TiN and AuAl₂, and in an earlier test by 38 in VN."}, "notes": ["The spectrum is that of independent particles, without local fields or spin–orbit coupling. The free electrons' damping isn't calculated, but taken as 0.1 eV. The transitions between bands are smeared by 0.1 eV, and their lifetimes, which would smooth peaks and dips, are left out.", "A reflectance is a flat surface's at normal incidence, and the colour is that of its mirror reflection in daylight. They and ε are means over polarisations. The film is free-standing and has that mean ε, and the sunlight is AM1.5G. The sphere is far smaller than the wavelength, and a value for a range is a mean over photon energy.", "The lowest plasmon is taken as the first energy at which ε₁ rises through zero with an ε₂ under 2, or under 5 if that zero is sharp. The strongest peak of energy loss can lie far higher. Over 8 eV ε₁ often grazes zero, so the plasmon can be many eV wide, and another zero could have counted. Its energy hasn't been tested against measurement."], "values": {"unscreened_plasma_energy_of_free_electrons_eV": 3.88, "least_unscreened_plasma_energy_over_polarisations_eV": 3.17, "polarisation_of_plasmon_and_onset": "along a", "lowest_plasmon_eV": 13.35, "interband_onset_eV": null, "reflectance_percent": {"450 nm": 45, "550 nm": 45, "633 nm": 46, "650 nm": 46}, "permittivity_at_633_nm": {"ε1": 2.0, "ε2": 14}, "interband_ε2": {"0.5 eV": 41, "0.75 eV": 18, "1 eV": 9.5, "1.25 eV": 11, "1.5 eV": 15, "2 eV": 14, "3 eV": 11, "5 eV": 7.7}, "colour_CIELAB": {"L*": 73, "a*": 0, "b*": 0, "C*": 0}, "sunlight_absorbed_by_an_opaque_piece_percent": 47, "daylight_through_a_10_nm_film_percent": 32, "width_of_hyperbolic_range_eV": 0.0, "absorption_of_a_small_sphere_in_water_um2_per_um3": {"400 to 700 nm": 18, "700 to 1350 nm": 9.2}, "mean_interband_ε2_from_800_to_2500_nm": 16}, "structure": {"cell": {"a": 4.666, "b": 13.962, "c": 6.614}, "sites": [["Sc", "4k", 0, 0, 0.2401], ["Sc", "8n", 0, 0.3381, 0.2444], ["Ni", "2b", 0.5, 0, 0], ["Zn", "2c", 0.5, 0, 0.5], ["Zn", "4i", 0, 0.171, 0], ["Zn", "4j", 0, 0.169, 0.5]], "relaxed_in": "r²SCAN", "starting_structure": "a calculated one from the Alexandria database"}, "ground_state": {"method": "r²SCAN", "program": "dft", "energy_above_hull_meV_per_atom": 6, "magnetic_order": "none"}, "notes_on_the_results": {"notes": ["The free electrons' plasma energy is 3.88 eV (4.5 along a, 3.8 along b and 3.2 along c). The plasmon is given for light polarised along a, where the crystal conducts best. That polarisation's ε₁ first rises through zero at 1.22 eV, but with an ε₂ of 10 that is too damped to count as a plasmon. The lowest zero that is sharp, or has little loss, is the plasmon at 13.35 eV.", "Up to 8 eV, the mean ε₂ of the transitions between bands has local peaks of 15 at 1.6 eV and 8.4 at 6.1 eV. For light polarised along a, the ε₂ of the transitions between bands is already over 1 at 0.3 eV, the lowest energy that is looked at, so no onset is given. A clear window, in which it stays under 1 just above the plasmon, is looked for only where the plasmon lies under 5 eV.", "Between 0.5 and 5 eV, a small sphere of it in water absorbs with its most prominent peak at 1.16 eV, where its cross-section for each volume is 12 μm² per μm³ and ε is −2.5 + 9.3i for the polarisation that absorbs most. By 5 eV that cross-section has risen further, to 63. The sphere's plasmon needs ε₁ near −3.5 and a small ε₂.", "From 5.64 eV to 6.01 eV, ε₁ is negative for one polarisation and positive for another, and that is the widest of several such stretches. But to count as hyperbolic it has to be larger in size than ε₂ in both, and no such range is 0.05 eV wide. Within that stretch it comes nearest at 5.92 eV, where ε is −0.65 + 8.4i along a, −0.90 + 8.0i along b and 0.32 + 7.4i along c."]}, "run_times": {"this_property": ["r²SCAN single point with independent-particle optics (12 atoms, 320 k-points, 80-point k-mesh for the optics, 173 bands, k·p interpolation between the k-points): 2.6 min on 4 vCPUs (AMD EPYC)."]}}